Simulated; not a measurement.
{"formula": "PrY3S6", "space_group": "P2_1/m", "property": "refractive index and optical absorption", "method": {"name": "r²SCAN by independent particles, moved to HSE06's gap, without excitons, local fields, phonons or spin–orbit coupling", "program": "our DFT code", "known_error": "We have no test with 4f electrons held in the core, and in our tests on 54 other crystals with direct gaps over 1.2 eV, it missed the refractive index measured below the gap by 3% on average."}, "notes": ["The 4f electrons of Pr are held in the core, so every transition from or to them is missing, and the real crystal can absorb light below these onsets.", "The onsets share the error of HSE06's gap. In our tests on six semiconductors with 4f electrons in the core, HSE06's gap was narrower than the measured one, mostly an edge of absorption, by 0.35 eV on average and by up to 0.6.", "The remaining notes are on the crystal's structure and ground state.", "Pr is calculated as trivalent, with its 4f electrons held in the core, so their moment and levels are left out. Its PAW file is pslibrary's, regenerated with an added f projector that was set by agreement with VASP.", "The gap in r²SCAN is typically 20 to 30% too narrow, by our tests."], "caution": "Some of these results are doubtful; see the notes after them.", "values": {"refractive_index_at_long_wavelengths": 2.48, "electronic_permittivity": 6.13, "refractive_index_at_589_nm": 2.64, "refractive_index_at_589_nm_by_polarisation": {"at 4° from a": 2.62, "along b": 2.65, "nearly perpendicular to the ab plane": 2.66}, "birefringence_at_long_wavelengths": 0.023, "birefringence_at_589_nm": 0.034, "abbe_number": null, "onset_of_direct_absorption_at_1_per_μm_eV": 2.52, "onset_above_band_gap_eV": 0.67, "onset_of_direct_absorption_at_10_per_μm_eV": 3.79, "direct_absorption_at_589_nm_per_μm": 0.033, "efficiency_of_an_ideal_solar_cell_0.5_μm_thick_by_direct_absorption_percent": 9.5}, "structure": {"cell": {"a": 11.1, "b": 4.003, "c": 11.376, "beta": 108.72}, "sites": [["Pr", "2e", 0.0493, 0.25, 0.1947], ["Y", "2e", 0.1616, 0.25, 0.5867], ["Y", "2e", 0.441, 0.25, 0.3325], ["Y", "2e", 0.6803, 0.25, 0.0023], ["S", "2e", 0.118, 0.25, 0.963], ["S", "2e", 0.3951, 0.25, 0.5587], ["S", "2e", 0.4774, 0.25, 0.1114], ["S", "2e", 0.7348, 0.25, 0.7722], ["S", "2e", 0.8037, 0.25, 0.2515], ["S", "2e", 0.9181, 0.25, 0.5937]], "relaxed_in": "r²SCAN", "starting_structure": "a calculated one from the Materials Project"}, "ground_state": {"method": "r²SCAN", "program": "our DFT code", "energy_above_hull_meV_per_atom": 0, "magnetic_order_without_4f_moments": "none"}, "notes_on_the_results": {"notes": ["Every transition is moved up by 0.48 eV, which makes the least direct gap 1.85 eV, as in HSE06. That is also its band gap.", "The transition across r²SCAN's least direct gap, at Γ, is forbidden or nearly so: its Kane energy 2|p|²/m is under 0.01 eV. The first transition at that point whose mean Kane energy is 1 eV or more lies 1.38 eV higher.", "Direct absorption that is under 1 per μm, but can still matter in a thick piece, begins at the least direct gap of 1.85 eV.", "Some polarisation reaches 1 per μm at 2.40 eV, and at 2.64 eV all of them do, a spread of 0.24 eV.", "Up to 9 eV, the mean ε₂, smoothed, has a peak of 9.1 at 6.9 eV.", "Light of 589 nm lies above the direct gap, so the index there is the real part of a complex one, which we haven't tested and which can change fast with the wavelength. The mean index rises by 0.1628 from 656 to 486 nm, for an Abbe number of 10.1, which doesn't count, since the crystal absorbs at or near those wavelengths.", "Sunlight (AM1.5G) offers 18.4 mA/cm² above the band gap of 1.85 eV, of which a film 500 nm thick on a mirror, with no reflection at its front, absorbs 6.8. With only the radiative loss of a perfect absorber with that gap, a film's efficiency would be 9.5%."]}, "run_times": {"this_property": ["Our DFT code, HSE06 single point (20 atoms, 36 k-points): 15 min on 32 vCPUs (Intel Xeon).", "Our DFT code, r²SCAN single point with independent-particle optics, 2 runs (20 atoms, 40 k-points): 20 s (1 k-point for the optics, 70 empty bands) and 8.7 min (128 empty bands) on 4 vCPUs (AMD EPYC).", "Together these used 8.6 vCPU-hours."]}}